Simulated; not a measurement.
{"formula": "Mg2NiCu4Zn", "space_group": "P4/mmm", "property": "orbital make-up of the electronic states", "method": {"name": "r²SCAN, with Löwdin's projections of the states", "program": "our DFT code", "known_error": "In our tests on 61 crystals, our DFT code and VASP agreed within 0.05 eV on a centre and 1 point on a share nine times in ten, but another choice of orbitals often changes a share by 10 to 60% of itself, and typically moves a centre by 0.1 eV, or by 0.3 for an early metal's d and 0.7 for a metal's p."}, "notes": ["Our DFT code projects the states on free atoms' orbitals, made orthogonal by Löwdin's method, and our own script averages over energy, so counts and shares are approximate.", "A shell's centre is the mean energy of the middle 80% of its filled states, over all its element's atoms, and its marks are the means around their 10% and 90% points. Its count includes its share of the bonds, so a formally empty shell has one too.", "In our tests against measurement (in arXiv:1505.05245 and arXiv:2007.11150), r²SCAN put the d states of Zn and Cd 1.6 to 3.2 eV too high.", "Energies are from the Fermi level, and states are counted down to −12 eV, or −17 for Zn 3d. A shell may have gaps between its marks, so its centre is a mean and needn't be a level. Weight in a distant band can pull a mark far out, and the centre too.", "Densities of states are of both spins, and are converged to about 5%, except beside narrow peaks and in dips. Those at the Fermi level are averaged over about 0.1 eV, so beside a steep edge they take in its tail."], "caution": "Some of these results are doubtful; see the notes after them.", "structure": {"cell": {"a": 3.815, "c": 7.152}, "sites": [["Mg", "1a", 0, 0, 0], ["Mg", "1d", 0.5, 0.5, 0.5], ["Ni", "1b", 0, 0, 0.5], ["Cu", "4i", 0, 0.5, 0.2549], ["Zn", "1c", 0.5, 0.5, 0]], "relaxed_in": "r²SCAN", "starting_structure": "a calculated one from the Open Quantum Materials Database"}, "values": {"filled_shells": {"Ni 3d": {"electrons_per_atom": 9.1, "centre_eV": -1.36, "lower_mark_eV": -3.2, "upper_mark_eV": -0.7}, "Cu 3d": {"electrons_per_atom": 9.8, "centre_eV": -3.2, "lower_mark_eV": -4.1, "upper_mark_eV": -2.2}, "Zn 3d": {"electrons_per_atom": 10.0, "centre_eV": -7.73, "lower_mark_eV": -7.9, "upper_mark_eV": -7.5}}, "states_at_the_fermi_level_per_eV_per_atom": 0.36, "mean_states_per_eV_per_atom_in_ranges_from_the_fermi_level": {"−1.5 to 0 eV": 0.93, "−0.3 to 0 eV": 0.43, "0 to 0.3 eV": 0.33, "0 to 1.5 eV": 0.28}, "shares_at_the_fermi_level_percent": {"Ni 3d": 25, "Cu 3d": 12, "the rest": 62}, "states_at_the_fermi_level_per_eV_per_atom_of_its_element": {"Ni 3d": 0.71, "Cu 3d": 0.086, "Zn 3d": 0.005}}, "ground_state": {"method": "r²SCAN", "program": "our DFT code", "energy_above_hull_meV_per_atom": 115, "magnetic_order": "none"}, "notes_on_the_results": {"notes": ["Within 1.5 eV of the Fermi level the density of states, per eV and atom and averaged over about 0.1 eV, is highest (2.18) at −1.25 eV. It stays above half of that from −1.53 to −0.83 eV, which reaches beyond those 1.5 eV. Within 1.5 eV of the Fermi level it is lowest (0.19) at the upper end of that range.", "The rest of the states lies in shells that aren't named, such as most elements' outer s, or in no orbital, as between the atoms. At the Fermi level it is so large that the named shells are a poor description. Most metals' empty p shells aren't projected on, so their neighbours' counts and shares take in part of that weight.", "The remaining notes are on the crystal's structure and ground state.", "The crystal's relaxation moved far from the starting structure."]}, "run_times": {"this_property": ["Our DFT code, r²SCAN single point with density of states (8 atoms, 405 k-points, 2,601-point k-mesh for the density of states): 20 s on 4 vCPUs (AMD EPYC)."]}}